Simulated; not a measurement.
{"formula": "Na2USn2S6", "space_group": "C2/m", "property": "band gap", "method": {"name": "HSE06, without phonons or spin–orbit coupling, but for the values that name the coupling", "program": "dft", "known_error": "In our three tests on gaps that end in an empty f level, HSE06 without spin–orbit coupling lay 0 to 1.1 eV above the measured optical gap."}, "notes": ["The change that spin–orbit coupling makes to the gap is from HSE06 made self-consistent with it.", "Coordinates of k are in the reciprocal axes of the conventional cell.", "The remaining notes are on the crystal's structure and ground state.", "The ground state's two gaps alone don't show whether spin–orbit coupling has inverted the bands."], "values": {"band_gap_eV": 1.37, "gap_type": "direct", "valence_top_at": "zone-boundary point k = (0.5, 0.5, 0)", "conduction_bottom_at": "zone-boundary point k = (0.5, 0.5, 0)", "least_direct_gap_eV": 1.37, "band_gap_with_spin_orbit_eV": 1.1, "least_direct_gap_with_spin_orbit_eV": 1.1}, "structure": {"cell": {"a": 7.143, "b": 11.965, "c": 6.797, "beta": 110.82}, "sites": [["Na", "4g", 0, 0.1764, 0], ["U", "2c", 0, 0, 0.5], ["Sn", "4h", 0, 0.3309, 0.5], ["S", "4i", 0.2176, 0, 0.2766], ["S", "8j", 0.2289, 0.1574, 0.7249]], "relaxed_in": "r²SCAN+rVV10", "starting_structure": "a calculated one from the Alexandria database"}, "ground_state": {"method": "r²SCAN+rVV10", "program": "dft", "energy_above_hull_meV_per_atom": 90, "band_gap_eV": 0.56, "band_gap_with_spin_orbit_eV": 0.36, "magnetic_order": "none"}, "run_times": {"this_property": ["HSE06 single point with band energies, 3 runs (11 atoms): from 1.7 min (3×3×3 k-mesh, bands at 6 k-points) to 2.8 min (4×4×4 k-mesh, bands at 1 k-point) on 16 vCPUs (Intel Xeon), summing to 6.7 min.", "HSE06+SOC single point with band energies (11 atoms, 36 k-points, bands at 2 k-points): 21 min on 16 vCPUs (Intel Xeon).", "Together these used 7.5 vCPU-hours."]}}